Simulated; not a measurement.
{"formula": "SrLaCuAlO5", "space_group": "Pbcm", "property": "band gap", "method": {"name": "HSE06, without phonons or spin–orbit coupling", "program": "dft", "known_error": "In our tests on nine magnetic oxides of copper, HSE06's gap was always wider than the measured one, by 1.4 eV on average."}, "notes": ["Excitations within a partly filled d shell can absorb light far below this gap.", "Coordinates of k are in the reciprocal axes of the conventional cell.", "The remaining notes are on the crystal's structure and ground state.", "r²SCAN can choose the wrong magnetic order, or give one to a crystal that really has none."], "structure": {"cell": {"a": 7.952, "b": 11.031, "c": 5.435}, "sites": [["Sr", "4d", 0.2591, 0.0965, 0.25], ["La", "4d", 0.1913, 0.6338, 0.25], ["Cu", "4d", 0.0225, 0.3735, 0.25], ["Al", "4d", 0.4946, 0.3415, 0.25], ["O", "4a", 0, 0, 0], ["O", "4c", 0.0308, 0.25, 0], ["O", "4c", 0.4365, 0.25, 0], ["O", "4d", 0.2851, 0.8557, 0.25], ["O", "4d", 0.3783, 0.4746, 0.25]], "relaxed_in": "r²SCAN", "starting_structure": "a calculated one from the Materials Project"}, "values": {"band_gap_eV": 2.86, "gap_type": "indirect", "valence_top_at": "Γ", "conduction_bottom_at": "zone-boundary point k = (0, 0, 0.5)", "least_direct_gap_eV": 2.95, "least_direct_gap_at": "zone-boundary point k = (0, 0, 0.5)", "sizes_of_the_largest_moments_within_atomic_spheres_μB": {"Cu": 0.67}}, "ground_state": {"method": "r²SCAN", "program": "dft", "energy_above_hull_meV_per_atom": 34, "band_gap_eV": 0.61, "magnetic_order": "antiferromagnetic"}, "run_times": {"this_property": ["HSE06 single point with band energies (36 atoms, 16 k-points, bands at 4 k-points, spin-polarised): 1.9 min on 16 vCPUs (AMD EPYC)."]}}